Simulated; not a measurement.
{"formula": "LiH2PO4", "space_group": "Pna2_1", "property": "Raman spectrum", "method": {"name": "harmonic modes at Γ, from force constants, Born charges and Raman tensors by perturbation theory in r²SCAN, with Placzek's formula for a powder's areas at 532 nm and 300 K, off resonance", "program": "The DFT code, with our own scripts for the modes, their symmetries and their areas", "known_error": "In our tests on 40 insulators, half of 110 measured Raman lines were met within 1.4%, and nine in ten within 7%; the line of largest area was the one that is measured strongest in 8 of 10 crystals (whose spectra we took from memory), and no efficiency was set against a measured one."}, "notes": ["Strongest means of largest area. Widths aren't calculated, and a narrow line may stand taller.", "Only a few kinds of bond are examined in naming a mode's motion, so it may also stretch others.", "Stability away from Γ wasn't calculated.", "The remaining notes are on the crystal's structure and ground state.", "The gap in r²SCAN is typically 20 to 30% too narrow, by our tests."], "caution": "Some of these results are doubtful; see the notes after them.", "values": {"lines_allowed_by_symmetry": 93, "strongest_line_cm-1": 2693, "strongest_line_percent_of_area": 14, "strongest_line_efficiency_1e-9_per_cm_per_sr": 27, "total_efficiency_1e-9_per_cm_per_sr": 190, "lines": [{"frequency_cm-1": 78, "symmetry": "A2", "area_percent_of_strongest": 6, "kinetic_energy_and_motion": "O 70%, P 28%; shifts H₂PO₄ groups"}, {"frequency_cm-1": 93, "symmetry": "A1", "area_percent_of_strongest": 11, "kinetic_energy_and_motion": "O 81%"}, {"frequency_cm-1": 102, "symmetry": "B1", "area_percent_of_strongest": "<1", "kinetic_energy_and_motion": "O 80%, P 17%"}, {"frequency_cm-1": 115, "symmetry": "A1", "area_percent_of_strongest": 1, "kinetic_energy_and_motion": "O 81%, P 16%"}, {"frequency_cm-1": 118, "symmetry": "B1", "area_percent_of_strongest": "<1", "kinetic_energy_and_motion": "O 84%; turns H₂PO₄ groups"}, {"frequency_cm-1": 120, "symmetry": "A2", "area_percent_of_strongest": "<1", "kinetic_energy_and_motion": "O 87%; turns H₂PO₄ groups"}, {"frequency_cm-1": 120, "symmetry": "B2", "area_percent_of_strongest": 3, "kinetic_energy_and_motion": "O 93%; turns H₂PO₄ groups"}, {"frequency_cm-1": 125, "symmetry": "B2", "area_percent_of_strongest": 4, "kinetic_energy_and_motion": "O 69%, P 27%; shifts H₂PO₄ groups"}, {"frequency_cm-1": 136, "symmetry": "A1", "area_percent_of_strongest": "<1", "kinetic_energy_and_motion": "O 72%, Li 15%"}, {"frequency_cm-1": 137, "symmetry": "B2", "area_percent_of_strongest": "<1", "kinetic_energy_and_motion": "O 86%; turns H₂PO₄ groups"}, {"frequency_cm-1": 147, "symmetry": "A2", "area_percent_of_strongest": "<1", "kinetic_energy_and_motion": "O 68%, P 28%; shifts H₂PO₄ groups"}, {"frequency_cm-1": 157, "symmetry": "A2", "area_percent_of_strongest": "<1", "kinetic_energy_and_motion": "O 68%, P 30%; shifts H₂PO₄ groups"}, {"frequency_cm-1": 158, "symmetry": "B1", "area_percent_of_strongest": "<1", "kinetic_energy_and_motion": "O 89%; turns H₂PO₄ groups"}, {"frequency_cm-1": 160, "symmetry": "B2", "area_percent_of_strongest": "<1", "kinetic_energy_and_motion": "O 77%"}, {"frequency_cm-1": 173, "symmetry": "A1", "area_percent_of_strongest": 3, "kinetic_energy_and_motion": "O 77%, P 17%; turns H₂PO₄ groups"}, {"frequency_cm-1": 199, "symmetry": "B1", "area_percent_of_strongest": "<1", "kinetic_energy_and_motion": "O 66%, P 24%; shifts H₂PO₄ groups"}, {"frequency_cm-1": 225, "symmetry": "A2", "area_percent_of_strongest": "<1", "kinetic_energy_and_motion": "O 92%; turns H₂PO₄ groups"}, {"frequency_cm-1": 235, "symmetry": "B2", "area_percent_of_strongest": "<1", "kinetic_energy_and_motion": "O 70%, P 17%"}, {"frequency_cm-1": 236, "symmetry": "B1", "area_percent_of_strongest": "<1", "kinetic_energy_and_motion": "O 74%, P 20%; shifts H₂PO₄ groups"}, {"frequency_cm-1": 256, "symmetry": "A2", "area_percent_of_strongest": "<1", "kinetic_energy_and_motion": "O 86%; turns H₂PO₄ groups"}, {"frequency_cm-1": 273, "symmetry": "A1", "area_percent_of_strongest": 1, "kinetic_energy_and_motion": "O 84%; turns H₂PO₄ groups"}, {"frequency_cm-1": 325, "symmetry": "A1", "area_percent_of_strongest": "<1", "kinetic_energy_and_motion": "Li 55%, O 43%"}, {"frequency_cm-1": 336, "symmetry": "B1", "area_percent_of_strongest": 13, "kinetic_energy_and_motion": "O 49%, Li 45%"}, {"frequency_cm-1": 347, "symmetry": "A2", "area_percent_of_strongest": "<1", "kinetic_energy_and_motion": "O 59%, Li 39%; bends H₂PO₄ groups"}, {"frequency_cm-1": 368, "symmetry": "A1", "area_percent_of_strongest": 15, "kinetic_energy_and_motion": "O 68%, Li 24%; bends H₂PO₄ groups"}, {"frequency_cm-1": 376, "symmetry": "B2", "area_percent_of_strongest": 1, "kinetic_energy_and_motion": "O 75%, Li 17%; bends H₂PO₄ groups"}, {"frequency_cm-1": 380, "symmetry": "B1", "area_percent_of_strongest": 1, "kinetic_energy_and_motion": "O 79%; bends H₂PO₄ groups"}, {"frequency_cm-1": 382, "symmetry": "A2", "area_percent_of_strongest": 5, "kinetic_energy_and_motion": "O 49%, Li 46%"}, {"frequency_cm-1": 397, "symmetry": "A2", "area_percent_of_strongest": 2, "kinetic_energy_and_motion": "Li 52%, O 42%"}, {"frequency_cm-1": 399, "symmetry": "B2", "area_percent_of_strongest": 4, "kinetic_energy_and_motion": "Li 54%, O 41%"}, {"frequency_cm-1": 401, "symmetry": "A1", "area_percent_of_strongest": 13, "kinetic_energy_and_motion": "O 66%, Li 23%; bends H₂PO₄ groups"}, {"frequency_cm-1": 409, "symmetry": "B1", "area_percent_of_strongest": "<1", "kinetic_energy_and_motion": "Li 61%, O 36%"}, {"frequency_cm-1": 419, "symmetry": "B2", "area_percent_of_strongest": "<1", "kinetic_energy_and_motion": "O 52%, Li 43%"}, {"frequency_cm-1": 423, "symmetry": "B1", "area_percent_of_strongest": "<1", "kinetic_energy_and_motion": "Li 74%, O 22%"}, {"frequency_cm-1": 423, "symmetry": "A1", "area_percent_of_strongest": 1, "kinetic_energy_and_motion": "O 48%, Li 41%"}, {"frequency_cm-1": 427, "symmetry": "A2", "area_percent_of_strongest": 2, "kinetic_energy_and_motion": "Li 50%, O 39%"}, {"frequency_cm-1": 438, "symmetry": "B1", "area_percent_of_strongest": "<1", "kinetic_energy_and_motion": "O 55%, Li 38%; bends H₂PO₄ groups"}, {"frequency_cm-1": 441, "symmetry": "A1", "area_percent_of_strongest": 1, "kinetic_energy_and_motion": "Li 69%, O 28%"}, {"frequency_cm-1": 462, "symmetry": "B2", "area_percent_of_strongest": "<1", "kinetic_energy_and_motion": "Li 84%"}, {"frequency_cm-1": 479, "symmetry": "B2", "area_percent_of_strongest": 3, "kinetic_energy_and_motion": "O 50%, Li 44%"}, {"frequency_cm-1": 494, "symmetry": "A1", "area_percent_of_strongest": 8, "kinetic_energy_and_motion": "O 56%, Li 22%, P 20%; bends H₂PO₄ groups"}, {"frequency_cm-1": 496, "symmetry": "A2", "area_percent_of_strongest": 2, "kinetic_energy_and_motion": "O 43%, Li 38%, P 15%; bends H₂PO₄ groups"}, {"frequency_cm-1": 518, "symmetry": "A2", "area_percent_of_strongest": 4, "kinetic_energy_and_motion": "O 67%, Li 18%; bends H₂PO₄ groups"}, {"frequency_cm-1": 521, "symmetry": "B1", "area_percent_of_strongest": 3, "kinetic_energy_and_motion": "O 68%, P 22%; bends H₂PO₄ groups"}, {"frequency_cm-1": 521, "symmetry": "B2", "area_percent_of_strongest": 3, "kinetic_energy_and_motion": "O 62%, P 18%, Li 15%; bends H₂PO₄ groups"}, {"frequency_cm-1": 545, "symmetry": "B2", "area_percent_of_strongest": 2, "kinetic_energy_and_motion": "O 72%, P 19%; bends H₂PO₄ groups"}, {"frequency_cm-1": 556, "symmetry": "A1", "area_percent_of_strongest": 5, "kinetic_energy_and_motion": "O 67%, P 23%; bends H₂PO₄ groups"}, {"frequency_cm-1": 559, "symmetry": "B1", "area_percent_of_strongest": 3, "kinetic_energy_and_motion": "O 63%, Li 20%; bends H₂PO₄ groups"}, {"frequency_cm-1": 563, "symmetry": "A2", "area_percent_of_strongest": 6, "kinetic_energy_and_motion": "O 76%; bends H₂PO₄ groups"}, {"frequency_cm-1": 565, "symmetry": "B1", "area_percent_of_strongest": 2, "kinetic_energy_and_motion": "O 66%; bends H₂PO₄ groups"}, {"frequency_cm-1": 566, "symmetry": "B2", "area_percent_of_strongest": 6, "kinetic_energy_and_motion": "O 71%, P 15%; bends H₂PO₄ groups"}, {"frequency_cm-1": 567, "symmetry": "A1", "area_percent_of_strongest": 5, "kinetic_energy_and_motion": "O 61%, Li 23%; bends H₂PO₄ groups"}, {"frequency_cm-1": 574, "symmetry": "A2", "area_percent_of_strongest": 1, "kinetic_energy_and_motion": "O 54%, Li 30%; bends H₂PO₄ groups"}, {"frequency_cm-1": 786, "symmetry": "A2", "area_percent_of_strongest": "<1", "kinetic_energy_and_motion": "H 88%; bends H₂PO₄ groups"}, {"frequency_cm-1": 788, "symmetry": "A1", "area_percent_of_strongest": 11, "kinetic_energy_and_motion": "H 84%; bends H₂PO₄ groups"}, {"frequency_cm-1": 797, "symmetry": "B2", "area_percent_of_strongest": 3, "kinetic_energy_and_motion": "H 89%; bends H₂PO₄ groups"}, {"frequency_cm-1": 802, "symmetry": "B1", "area_percent_of_strongest": "<1", "kinetic_energy_and_motion": "H 70%, O 25%; bends H₂PO₄ groups"}, {"frequency_cm-1": 857, "symmetry": "B2", "area_percent_of_strongest": "<1", "kinetic_energy_and_motion": "O 76%; stretches P–O symmetrically"}, {"frequency_cm-1": 868, "symmetry": "B1", "area_percent_of_strongest": "<1", "kinetic_energy_and_motion": "H 54%, O 40%; bends H₂PO₄ groups"}, {"frequency_cm-1": 881, "symmetry": "A1", "area_percent_of_strongest": 15, "kinetic_energy_and_motion": "H 66%, O 23%; bends H₂PO₄ groups"}, {"frequency_cm-1": 885, "symmetry": "A2", "area_percent_of_strongest": 1, "kinetic_energy_and_motion": "O 79%, P 16%; stretches P–O"}, {"frequency_cm-1": 887, "symmetry": "A1", "area_percent_of_strongest": 68, "kinetic_energy_and_motion": "O 70%, P 25%; stretches P–O"}, {"frequency_cm-1": 889, "symmetry": "B1", "area_percent_of_strongest": 9, "kinetic_energy_and_motion": "O 44%, P 30%, H 26%; stretches P–O antisymmetrically"}, {"frequency_cm-1": 916, "symmetry": "A2", "area_percent_of_strongest": 1, "kinetic_energy_and_motion": "H 92%; bends H₂PO₄ groups"}, {"frequency_cm-1": 925, "symmetry": "B2", "area_percent_of_strongest": 2, "kinetic_energy_and_motion": "H 49%, O 28%, P 23%"}, {"frequency_cm-1": 933, "symmetry": "A1", "area_percent_of_strongest": 42, "kinetic_energy_and_motion": "O 46%, H 39%; stretches P–O"}, {"frequency_cm-1": 944, "symmetry": "B1", "area_percent_of_strongest": 2, "kinetic_energy_and_motion": "O 50%, H 38%; stretches P–O"}, {"frequency_cm-1": 953, "symmetry": "B2", "area_percent_of_strongest": 1, "kinetic_energy_and_motion": "O 42%, H 40%, P 18%; stretches P–O antisymmetrically"}, {"frequency_cm-1": 972, "symmetry": "A2", "area_percent_of_strongest": "<1", "kinetic_energy_and_motion": "O 55%, P 37%; stretches P–O antisymmetrically"}, {"frequency_cm-1": 1064, "symmetry": "A2", "area_percent_of_strongest": 10, "kinetic_energy_and_motion": "O 68%, P 28%; stretches P–O symmetrically"}, {"frequency_cm-1": 1065, "symmetry": "A1", "area_percent_of_strongest": 49, "kinetic_energy_and_motion": "O 67%, P 29%; stretches P–O symmetrically"}, {"frequency_cm-1": 1090, "symmetry": "B2", "area_percent_of_strongest": 10, "kinetic_energy_and_motion": "O 70%, P 30%; stretches P–O symmetrically"}, {"frequency_cm-1": 1122, "symmetry": "B1", "area_percent_of_strongest": 2, "kinetic_energy_and_motion": "O 62%, P 29%; stretches P–O symmetrically"}, {"frequency_cm-1": 1165, "symmetry": "B2", "area_percent_of_strongest": 3, "kinetic_energy_and_motion": "O 47%, P 30%, H 23%; stretches P–O antisymmetrically"}, {"frequency_cm-1": 1182, "symmetry": "B1", "area_percent_of_strongest": 2, "kinetic_energy_and_motion": "O 43%, H 31%, P 25%; stretches P–O antisymmetrically"}, {"frequency_cm-1": 1185, "symmetry": "A2", "area_percent_of_strongest": "<1", "kinetic_energy_and_motion": "O 51%, P 34%; stretches P–O antisymmetrically"}, {"frequency_cm-1": 1192, "symmetry": "A1", "area_percent_of_strongest": 1, "kinetic_energy_and_motion": "O 54%, P 43%; stretches P–O antisymmetrically"}, {"frequency_cm-1": 1250, "symmetry": "A1", "area_percent_of_strongest": 2, "kinetic_energy_and_motion": "H 84%; bends H₂PO₄ groups"}, {"frequency_cm-1": 1251, "symmetry": "B2", "area_percent_of_strongest": 2, "kinetic_energy_and_motion": "H 83%; bends H₂PO₄ groups"}, {"frequency_cm-1": 1256, "symmetry": "A2", "area_percent_of_strongest": 5, "kinetic_energy_and_motion": "H 78%; bends H₂PO₄ groups"}, {"frequency_cm-1": 1266, "symmetry": "B1", "area_percent_of_strongest": "<1", "kinetic_energy_and_motion": "H 85%; bends H₂PO₄ groups"}, {"frequency_cm-1": 1272, "symmetry": "A2", "area_percent_of_strongest": "<1", "kinetic_energy_and_motion": "H 91%; bends H₂PO₄ groups"}, {"frequency_cm-1": 1273, "symmetry": "A1", "area_percent_of_strongest": "<1", "kinetic_energy_and_motion": "H 93%; bends H₂PO₄ groups"}, {"frequency_cm-1": 1305, "symmetry": "B2", "area_percent_of_strongest": "<1", "kinetic_energy_and_motion": "H 77%; bends H₂PO₄ groups"}, {"frequency_cm-1": 1348, "symmetry": "B1", "area_percent_of_strongest": "<1", "kinetic_energy_and_motion": "H 59%, O 21%, P 20%; bends H₂PO₄ groups"}, {"frequency_cm-1": 2693, "symmetry": "A1", "area_percent_of_strongest": 100, "kinetic_energy_and_motion": "H 92%; stretches O–H"}, {"frequency_cm-1": 2696, "symmetry": "A2", "area_percent_of_strongest": 2, "kinetic_energy_and_motion": "H 92%; stretches O–H"}, {"frequency_cm-1": 2746, "symmetry": "B2", "area_percent_of_strongest": 32, "kinetic_energy_and_motion": "H 93%; stretches O–H"}, {"frequency_cm-1": 2796, "symmetry": "B1", "area_percent_of_strongest": 23, "kinetic_energy_and_motion": "H 93%; stretches O–H"}, {"frequency_cm-1": 3208, "symmetry": "A1", "area_percent_of_strongest": 97, "kinetic_energy_and_motion": "H 94%; stretches O–H"}, {"frequency_cm-1": 3212, "symmetry": "B1", "area_percent_of_strongest": 9, "kinetic_energy_and_motion": "H 94%; stretches O–H"}, {"frequency_cm-1": 3250, "symmetry": "A2", "area_percent_of_strongest": 41, "kinetic_energy_and_motion": "H 94%; stretches O–H"}, {"frequency_cm-1": 3252, "symmetry": "B2", "area_percent_of_strongest": "<1", "kinetic_energy_and_motion": "H 94%; stretches O–H"}], "optical_modes_by_where_symmetry_allows_them": {"Raman": "24A2", "Raman and infrared": "23A1 + 23B1 + 23B2"}, "mean_electronic_permittivity": 2.24}, "structure": {"cell": {"a": 6.249, "b": 7.606, "c": 6.862}, "sites": [["Li", "4a", 0.0128, 0.2299, 0], ["H", "4a", -0.0217, 0.1055, 0.5627], ["H", "4a", 0.0452, 0.6415, 0.8859], ["P", "4a", 0.2022, 0.571, 0.1732], ["O", "4a", 0.0667, 0.4087, 0.1936], ["O", "4a", 0.0695, 0.004, 0.5994], ["O", "4a", 0.1154, 0.6951, 0.0057], ["O", "4a", 0.2293, 0.6854, 0.3495]], "relaxed_in": "r²SCAN", "starting_structure": "a measured one from the Crystallography Open Database"}, "ground_state": {"method": "r²SCAN", "program": "dft", "energy_above_hull_meV_per_atom": 0, "magnetic_order": "none"}, "notes_on_the_results": {"notes": ["The line at 3208 cm⁻¹ is 97% as strong as the strongest, so a small error could make them change places.", "In the vibration at 2693 cm⁻¹, with the largest move of an atom taken as 0.1 Å, the first-order changes of length include +0.01 to +0.11 Å for O–H (0.99 to 1.02 Å long, and changing most at 1.02).", "For the three strongest lines, the sites with at least 15% of the kinetic energy are: H2 (91%) in the A1 line at 2693 cm⁻¹; H1 (93%) in the A1 line at 3208 cm⁻¹; O2 (57%) and P (25%) in the A1 line at 887 cm⁻¹. An element's sites are numbered in the structure's order.", "Polar modes are given at their transverse frequencies, with only the Raman area that is scattered within about 15 cm⁻¹ of those. Their longitudinal and oblique waves scatter at other frequencies, up to 3289 cm⁻¹, and are left out of the lines, the total and the shares."]}, "run_times": {"this_property": ["r²SCAN DFPT Γ-point phonons, permittivity and Born charges with their ground state (32 atoms, 36 k-points, further k-points of its own for the field's response): 71 s on 16 vCPUs (AMD EPYC).", "r²SCAN DFPT Raman tensors and χ⁽²⁾ with their ground state (32 atoms, 18 k-points, 36-point k-mesh for the density and further k-points of its own for the field's response): 46 s on 16 vCPUs (AMD EPYC).", "Together these used 31 vCPU-minutes."]}}